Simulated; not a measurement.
{"formula": "K3TbY2S6", "space_group": "C2/m", "property": "effective masses", "method": {"name": "r²SCAN+rVV10 without spin–orbit coupling or phonons, as the bare bands' conductivity masses, averaged over each edge's carriers at 300 K", "program": "Our DFT code and BoltzTraP2 26.3.1", "known_error": "We have no test with 4f electrons in the core, and in our tests against HSE06 with spin–orbit coupling, r²SCAN's mean masses were 8% off for the electrons of 12 semiconductors and 13% off for the holes of nine, which were mostly too light."}, "notes": ["A carrier's mass is the harmonic mean over directions.", "The distance to the next band is the least at one k-point, among the states within 0.1 eV of the edge.", "Real 4f levels, which are left out, can lie within the gap, and then take the place of a band edge.", "Coordinates of k are in the reciprocal axes of the conventional cell.", "The remaining notes are on the crystal's structure and ground state.", "Tb is calculated as trivalent, with its 4f electrons held in the core, so their moment and levels are left out. Its PAW file is pslibrary's, regenerated with an added f projector that was set by agreement with VASP.", "The gap in r²SCAN+rVV10 is usually too narrow, but the 4f levels that are left out, above all Pr's and Tb's, can really lie inside a wide gap, and make the real one narrower still."], "values": {"electron_mass_mₑ": 0.56, "electron_masses_by_direction_mₑ": {"along a": 0.51, "along b": 0.51, "normal to the ab plane": 0.73}, "electron_density_of_states_mass_mₑ": 1.4, "effective_density_of_conduction_states_at_300_K_per_cm3": 4.2e+19, "conduction_bottom_at": "zone-boundary point k = (0, 1, 0)", "distance_to_the_next_conduction_band_eV": 0.47, "hole_mass_mₑ": 0.9, "hole_masses_by_direction_mₑ": {"along b": 0.65, "along a": 0.66, "normal to the ab plane": 3.7}, "hole_density_of_states_mass_mₑ": 1.7, "effective_density_of_valence_states_at_300_K_per_cm3": 5.5e+19, "valence_top_at": "Γ", "distance_to_the_next_valence_band_eV": 0.0}, "structure": {"cell": {"a": 6.978, "b": 12.089, "c": 7.631, "beta": 107.75}, "sites": [["K", "2a", 0, 0, 0], ["K", "4g", 0, 0.3335, 0], ["Tb", "2d", 0, 0.5, 0.5], ["Y", "4h", 0, 0.1667, 0.5], ["S", "4i", 0.2341, 0, 0.7046], ["S", "8j", 0.2353, 0.3329, 0.7047]], "relaxed_in": "r²SCAN+rVV10", "starting_structure": "a calculated one from the Alexandria database"}, "ground_state": {"method": "r²SCAN+rVV10", "program": "our DFT code", "energy_above_hull_meV_per_atom": 0, "magnetic_order_without_4f_moments": "none"}, "notes_on_the_results": {"notes": ["Two bands meet at the valence top, to within 5 meV."]}, "run_times": {"this_property": ["Our DFT code, r²SCAN+rVV10 single point with band energies, 6 runs (12 atoms, 40 k-points): from 8 s (bands at 320 k-points) to 15 s (bands at 159 k-points) on 16 vCPUs, summing to 78 s.", "BoltzTraP2, band interpolation and Boltzmann transport (12 atoms, 6 bands, 726 irreducible k-points): 37 s on 4 vCPUs (AMD EPYC).", "Together these used 23 vCPU-minutes."]}}